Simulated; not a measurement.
{"formula": "Sr2PdAu4Ga3", "space_group": "P-4m2", "property": "plasma frequency and Fermi velocity", "method": {"name": "r²SCAN", "program": "The DFT code and BoltzTraP2 26.3.1", "known_error": "In our tests on 28 metals, its plasma frequencies missed the measured ones by 13% in the median and were mostly too high, most of all in the magnets Fe and FeSn, at 1.7 and 2.6 times the measured."}, "notes": ["BoltzTraP2 interpolated the bands from 637 irreducible k-points. The sums over the Fermi surface are at 300 K, without spin–orbit coupling. The plasma frequency is Drude's, unscreened. All electrons are taken to have one mean free path λ, which isn't calculated. Correlations that make electrons heavier are left out."], "structure": {"cell": {"a": 4.453, "c": 10.782}, "sites": [["Sr", "2g", 0, 0.5, 0.2452], ["Pd", "1a", 0, 0, 0], ["Au", "1c", 0.5, 0.5, 0.5], ["Au", "1d", 0, 0, 0.5], ["Au", "2g", 0, 0.5, 0.8582], ["Ga", "1b", 0.5, 0.5, 0], ["Ga", "2g", 0, 0.5, 0.6239]], "relaxed_in": "r²SCAN", "starting_structure": "a calculated one from the Alexandria database"}, "values": {"plasma_frequency_eV": 5.11, "rms_fermi_velocity_1e5_m_per_s": 7.45, "resistivity_times_mean_free_path_1e-16_ohm_m2": 14.4, "lowest_plasma_frequency_eV": 4.1, "highest_plasma_frequency_eV": 5.54, "resistivity_times_mean_free_path_along_best_axis_1e-16_ohm_m2": 12.1, "resistivity_times_mean_free_path_along_worst_axis_1e-16_ohm_m2": 22.9}, "ground_state": {"method": "r²SCAN", "program": "dft", "energy_above_hull_meV_per_atom": 82, "magnetic_order": "none"}, "notes_on_the_results": {"notes": ["The plasma frequency is 5.54 eV in the ab plane and 4.10 along c, with a root mean square of 5.11. On their own k-mesh, these sums have 0.39 states per eV and atom at the Fermi level.", "The resistivity times λ is 12.1 × 10⁻¹⁶ Ω m² in the ab plane and 22.9 along c, with a harmonic mean of 14.4."]}, "run_times": {"this_property": ["r²SCAN single point with band energies (10 atoms, 200 k-points, bands at 50 k-points): 59 s on 4 vCPUs (Intel Xeon).", "r²SCAN single point with band energies, 6 runs (10 atoms, 200 k-points): from 29 s (bands at 105 k-points) to 92 s (bands at 320 k-points) on 16 vCPUs (Intel Xeon), summing to 5.6 min.", "BoltzTraP2, band interpolation and Boltzmann transport, 4 runs (10 atoms, 8 bands): from 7 s (105 irreducible k-points) to 11 s (637 irreducible k-points) on 4 vCPUs (AMD EPYC), summing to 35 s.", "Together these used 96 vCPU-minutes."]}}